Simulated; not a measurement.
{"formula": "Zr2Pt2GaSb", "space_group": "I-42d", "property": "point defect", "of": {"defect": "As on Sb's site"}, "method": {"name": "HSE06 supercell at one k-point, with the atoms held where r²SCAN left them after a search in PBEsol, and corrected for its size", "program": "VASP 6.6.1, with our DFT code for the band gap and the permittivities, and pydefect 0.10.1 for the correction"}, "notes": ["An electron that might trap itself beside it wasn't sought. Only the nearest neighbours are listed, so longer bonds may be left out.", "The remaining notes are on the crystal's structure and ground state.", "In an intermetallic compound, boride, carbide or silicide of a transition metal, the gap in r²SCAN can be too wide as well as too narrow.", "With spin–orbit coupling a gap in r²SCAN is usually too narrow, so it needn't be nearer the real one than the gap without."], "structure": {"cell": {"a": 6.292, "c": 12.567}, "sites": [["Zr", "8c", 0, 0, 0.2446], ["Pt", "8d", 0.2443, 0.25, 0.125], ["Ga", "4a", 0, 0, 0], ["Sb", "4b", 0, 0, 0.5]], "relaxed_in": "r²SCAN", "starting_structure": "a calculated one from the Open Quantum Materials Database"}, "values": {"host_band_gap_eV": 1.4, "stable_charges": [0], "transition_levels": []}, "ground_state": {"method": "r²SCAN", "program": "our DFT code", "energy_above_hull_meV_per_atom": 0, "magnetic_order": "none"}, "notes_on_the_results": {"notes": ["Charges from +2 to −2 were calculated, in a supercell of 60 atoms whose images lie 11.8 Å apart. There, at one mean-value k-point, away from Γ, VASP relaxed 15 defect structures with PBEsol, and then, with r²SCAN, the best at each charge that the defect held. A relaxation stops, often at its first step in the second functional, once it is predicted to gain under 4 meV more in the first or 8 meV in the second, and that gain is counted. One that runs out of steps may have up to 50 meV left. The size correction (after Kumagai and Oba) uses a static permittivity of 20.", "VASP then ran HSE06 on one of the defect's structures and on the perfect cell, with the atoms held. Those are the states that were stable in r²SCAN or might become so, and the hybrid hasn't tested any other charge. The valence-band top is the perfect cell's highest level, moved by r²SCAN's step from its k-point to the true top, and the gap of 1.4 eV is HSE06's by our DFT code. These values leave out spin–orbit coupling, which narrows the ground state's gap by 0.13 eV.", "The defect is neutral at every Fermi level, with no level found in the gap. No positive state was found to be stable in the gap. No negative state was found to be stable in the gap.", "Counting from the valence-band top, the study from r²SCAN's energies, in the same gap, has no level in the gap.", "At a charge of 0, it has 4 Pt at 2.71 Å and 6 Zr at 3.11 to 3.18 Å, where Sb had 4 Pt at 2.74 Å and 6 Zr at 3.15 to 3.21 Å."], "on_the_method": {"known_error": "This sort of defect wasn't checked systematically, but donors' levels deeper than 0.1 eV were 0.3 eV from measured ones on average, and anion vacancies' 0.5 eV."}}, "run_times": {"this_property": ["Our DFT code, r²SCAN single point (12 atoms, 36 k-points): 10 s on 4 vCPUs (AMD EPYC).", "Our DFT code, HSE06 single point with band energies (12 atoms, 75 k-points, bands at 2 k-points): 2.3 min on 16 vCPUs (AMD EPYC).", "Our DFT code, r²SCAN single point with band energies (12 atoms, 75 k-points, bands at 4 k-points): 13 s on 4 vCPUs (AMD EPYC).", "Our DFT code, r²SCAN DFPT Γ-point phonons, permittivity and Born charges with their ground state (12 atoms, 5×5×5 k-mesh, further k-points of its own for the field's response): 69 s on 16 vCPUs (AMD EPYC).", "pydefect, finite-size charge corrections, 12 runs: 2 s each on 4 vCPUs (AMD EPYC), summing to 24 s.", "Its runs, timed or not, include those on the perfect crystal, and the semilocal search for the defect's structures."]}}